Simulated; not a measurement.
{"formula": "LiV2(PO4)3", "space_group": "P2_1/c", "property": "band gap and magnetic moments under pressure", "method": {"name": "r²SCAN+U (U = 1 eV on V), from cells of slightly less and more volume with the shape and atoms relaxed, at 0 K", "program": "dft", "known_error": "In our tests of r²SCAN on nine mostly stiff crystals without moments, the gap's dE/d ln V was on average 1.0 eV from the measured one and its dE/dP 7 meV per GPa, though a soft crystal's error per GPa can be many times that, and those tests say nothing of a magnet's slopes."}, "notes": ["The remaining notes are on the crystal's structure and ground state.", "A real form can lie above another if it is made at high pressure or temperature. DFT can also misrank two forms, as r²SCAN puts rutile above anatase, and hcp Co above bcc.", "r²SCAN+U can choose the wrong magnetic order, or give one to a crystal that really has none.", "A U can give moments to a compound with one d electron that really has none, as it does the metal SrVO₃, and VO₂, whose ions really pair."], "caution": "Some of these results are doubtful; see the notes after them.", "structure": {"cell": {"a": 8.327, "b": 8.551, "c": 14.331, "beta": 125.25}, "sites": [["Li", "4e", 0.0112, 0.2189, 0.3234], ["V", "4e", 0.1422, 0.5395, 0.3847], ["V", "4e", 0.3723, 0.5326, 0.12], ["P", "4e", 0.0358, 0.1131, 0.642], ["P", "4e", 0.25, 0.6181, 0.6466], ["P", "4e", 0.4601, 0.2473, 0.4915], ["O", "4e", 0.0079, 0.2294, 0.1834], ["O", "4e", 0.0811, 0.5104, 0.2324], ["O", "4e", 0.0935, 0.5754, 0.6681], ["O", "4e", 0.162, 0.5642, 0.9674], ["O", "4e", 0.1756, 0.5771, 0.5253], ["O", "4e", 0.1966, 0.1218, 0.6232], ["O", "4e", 0.2601, 0.1722, 0.933], ["O", "4e", 0.279, 0.7053, 0.1678], ["O", "4e", 0.3753, 0.6285, 0.4349], ["O", "4e", 0.4352, 0.5204, 0.7303], ["O", "4e", 0.4814, 0.189, 0.3985], ["O", "4e", 0.4839, 0.1219, 0.5728]], "relaxed_in": "r²SCAN+U (U = 1 eV on V)", "starting_structure": "a measured one from the Crystallography Open Database"}, "values": {"gap_slope_with_pressure_meV_per_GPa": null, "gap_slope_with_log_volume_eV": null, "least_direct_gap_slope_with_log_volume_eV": null, "log_moment_slope_with_log_volume": 0.24, "hydrostatic_bulk_modulus_GPa": 73.5}, "ground_state": {"method": "r²SCAN+U", "program": "dft", "energy_above_hull_meV_per_atom": 7, "band_gap_eV": 1.07, "magnetic_order": "ferromagnetic"}, "notes_on_the_results": {"notes": ["With 2% less and more volume (steps of 0.02 in ln V), and the shape and atoms relaxed, in the same magnetic order, the pressure changes by +1.48 and −1.46 GPa, which is a bulk modulus of 73.5 GPa. Each 1% of volume changes a by 0.45%, b by 0.18% and c by 0.46%, and the angles too.", "The r²SCAN+U gap changes by +53 meV when squeezed and by −66 meV when stretched. Those make no single slope. The squeezed side alone gives a dE/d ln V of −2.64 eV and the stretched side −3.28, and neither counts as a result.", "The least direct gap changes by +42 meV when squeezed and by −57 meV when stretched. Those make no single slope. The squeezed side alone gives a dE/d ln V of −2.11 eV and the stretched side −2.83, and neither counts as a result.", "The integral of the spin density's size, which is 0.14 μB per atom, changes by −0.47% when squeezed and by +0.50% when stretched, so d ln m/d ln V is 0.24. The net moment doesn't change.", "The remaining notes are on the crystal's structure and ground state.", "Another structure of this formula, one from the Materials Project in space group R-3c, lies 6 meV per atom below the crystal."]}, "run_times": {"this_property": ["r²SCAN+U relaxation in a fixed cell, 7 runs (72 atoms, 60 k-points, spin-polarised): from 2.0 min (5 steps) to 8.0 min (6 steps) on 16 vCPUs, summing to 40 min.", "r²SCAN+U single point with band energies, 3 runs (72 atoms, 60 k-points, spin-polarised): from 52 s (bands at 26 k-points) to 2.8 min (bands at 25 k-points) on 16 vCPUs, summing to 5.8 min.", "Together these used 12 vCPU-hours."]}}